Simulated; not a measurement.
{"formula": "TaVO4", "space_group": "P2_1/c", "property": "magnetic ground state among collinear orders", "method": {"name": "r²SCAN+U (U = 1 eV on V)", "program": "dft", "known_error": "On oxides and halides with a U in our tests, it told rightly whether a magnet has a net moment or is an antiferromagnet in 158 of 184, missed measured ordered moments by 0.3 μB on average, and gave an order to 10 of 11 that really have none. Its competing phases and elements may have used one too. Put on one zero, their energies agreed within 0.13 meV per atom in nine of ten, but about one magnetic run in fifty ended in another state."}, "notes": ["The moments are spins alone, and a site's is that within a sphere whose radius is about 0.4 of its atom's shortest bond.", "The values with spin–orbit coupling rest on a further run, with no atom moved and the spins started along c. All the others leave it out.", "In our tests on oxides, the gap in r²SCAN with a U missed measured ones by 0.5 eV on average, and was about as often too wide as too narrow."], "caution": "Some of these results are doubtful; see the notes after them.", "structure": {"cell": {"a": 5.603, "b": 4.686, "c": 5.577, "beta": 114.13}, "sites": [["Ta", "2a", 0, 0, 0], ["V", "2d", 0.5, 0, 0.5], ["O", "4e", 0.144, 0.204, 0.3399], ["O", "4e", 0.3417, 0.6963, 0.6444]], "relaxed_in": "r²SCAN+U (U = 1 eV on V)", "starting_structure": "a calculated one from the Alexandria database"}, "values": {"magnetic_order": "antiferromagnetic", "kind_of_order_is_decided_in_this_method": true, "net_moment_μB_per_formula_unit": 0.0, "site_moments_μB": {"V": [1.56, -1.56]}, "with_spin_orbit": {"sizes_of_spin_moments_μB": {"V": 1.56}}, "without_it_on_the_same_k_points": {"sizes_of_spin_moments_μB": {"V": 1.56}}, "list_of_orders": [{"order": "the ground state's order (spins opposed in none of the V–V pairs at 3.64 Å, none at 4.69 Å, none at 5.58 Å and all at 5.60 Å)", "energy_meV_per_magnetic_atom": -3.3}, {"order": "parallel spins", "energy_meV_per_magnetic_atom": 0}, {"order": "spins opposed in half of the V–V pairs at 3.64 Å, all at 4.69 Å, all at 5.58 Å and none at 5.60 Å", "energy_meV_per_magnetic_atom": 11.1}, {"order": "spins opposed in half of the V–V pairs at 3.64 Å, all at 4.69 Å, none at 5.58 Å and all at 5.60 Å", "energy_meV_per_magnetic_atom": 11.4}, {"order": "spins opposed in all of the V–V pairs at 3.64 Å, none at 4.69 Å, none at 5.58 Å and all at 5.60 Å", "energy_meV_per_magnetic_atom": 25}]}, "ground_state": {"method": "r²SCAN+U", "program": "dft", "energy_above_hull_meV_per_atom": 8}, "notes_on_the_results": {"notes": ["By their coarse meshes of k-points, the list's energies can be several meV off.", "The crystal lies 8 meV per atom above another structure of this formula, one from the Materials Project in space group I4_1md.", "Spins are parallel out to 5.58 Å, and opposed in all of the V–V pairs at 5.60 Å and in all at 5.65 Å. The spins form alternating (100) layers, 5.1 Å apart.", "This is the lowest state found from 11 collinear starts. The list's distances and energies, per V, are from rougher runs with fewer k-points, on the structure relaxed from parallel spins. With the full k-points, and relaxed only where that promised a gain, this state lies 3.3 meV per V below parallel spins. Relaxing this order promised next to no gain, so its structure is the one to which the parallel start relaxed. The list leaves out further states, from +11.4 up.", "The electrons with a U may settle in several states, and this is the lowest that a search found in this cell."]}}